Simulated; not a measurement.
{"formula": "Fe3Si4", "space_group": "C2/m", "property": "surface energy and work function", "of": {"face": "(2 0 -1)", "termination": "Si, with Si at 1.07 Å and Fe at 1.60 Å beneath it as cut"}, "method": {"name": "r²SCAN on a slab", "program": "dft", "known_error": "In our r²SCAN tests on four faces of Fe and Ni, work functions were 0.25 to 1.0 eV too low, and Fe's mean surface energy matched measurement; other magnets' are untested."}, "notes": ["The slab was started in the crystal's magnetic order, and no other was tried at the face.", "The surface stress is rough: in our test on one face of a metal, it went from 0.8 to 1.9 N/m with the mesh and the thickness.", "The moments are sizes, for each element's outermost atoms, however deep those lie. Each is within a sphere whose radius is about 0.4 of its atom's shortest bond, so a change in that bond at the face changes the value by that alone.", "The cut breaks 17.7 Fe–Si (2.34 to 2.35 Å) and 13.3 Si–Si (2.37 to 2.61 Å) bonds per nm², for the two new faces together.", "The slab is bare and stoichiometric. A learned potential (PET-OMat) chose its cut and starting positions, from which r²SCAN relaxed it. A reconstruction may have been missed, and no other thickness was tried.", "The remaining notes are on the crystal's structure and ground state.", "r²SCAN puts the magnetic metals Cr, Fe and Co too low in energy beside many of their compounds, so one that has been made can seem unstable, most of all where that element is among its competing phases.", "r²SCAN can give a metal moments that are too large, or that the real one lacks, and can choose the wrong order."], "caution": "Some of these results are doubtful; see the notes after them.", "values": {"surface_energy_J_per_m2": 1.46, "work_function_eV": 4.82, "tensile_surface_stress_averaged_over_directions_N_per_m": 1.9, "outer_atoms_move_out_from_slab_middle_A": {"Si": -0.47}, "moment_within_spheres_of_topmost_atoms_μB": {"Fe": 2.51}, "their_moment_within_spheres_in_the_crystal_μB": {"Fe": 2.01}}, "structure": {"cell": {"a": 11.083, "b": 3.631, "c": 4.749, "beta": 105.84}, "sites": [["Fe", "2a", 0, 0, 0], ["Fe", "4i", 0.2102, 0, 0.3431], ["Si", "4i", 0.1808, 0, 0.8339], ["Si", "4i", 0.4367, 0, 0.6649]], "relaxed_in": "r²SCAN", "starting_structure": "a guess, made by putting other elements into a known structure and scaling its cell", "slab": {"atoms": 28, "thickness_A": 16.2, "surface_cell": {"a": 3.63, "b": 6.49, "gamma": 106.2}}}, "ground_state": {"method": "r²SCAN", "program": "dft", "energy_above_hull_meV_per_atom": 200, "magnetic_order": "antiferromagnetic"}, "notes_on_the_results": {"notes": ["Relaxing forms new Fe–Si bonds of 2.51 Å in place of severed ones.", "It moves Si atoms by up to 1.9 Å, so the values are of a face that has rearranged, and may no longer end as it was cut."]}, "run_times": {"this_property": ["The learned potential PET-OMat, first guess at the structure, which DFT may not use (14 atoms): 11 s on 4 vCPUs (AMD EPYC).", "The learned potential PET-OMat, screening and relaxations of candidate slabs, 3 runs (at most 96 atoms): from 31 s (1 face) to 4.4 min (16 faces) on 16 vCPUs (Intel Xeon), summing to 6.0 min.", "r²SCAN relaxation in a fixed cell, 3 runs (spin-polarised, cell with vacuum): from 43 s (28 atoms, 40 k-points, 5 steps) to 2.2 min (28 atoms, 60 k-points, 7 steps) on 16 vCPUs (AMD EPYC), summing to 5.2 min.", "r²SCAN single point, 6 runs (spin-polarised): from 41 s (14 atoms, 1,080 k-points) to 2.6 min (28 atoms, 135 k-points, cell with vacuum) on 16 vCPUs (AMD EPYC), summing to 7.8 min.", "Together these used 5.1 vCPU-hours.", "These runs were for 3 cuts of its faces together."]}}